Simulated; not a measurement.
{"formula": "BaGa4O7", "space_group": "P6_3/m", "property": "lattice thermal conductivity", "of": {"temperature_K": 600}, "method": {"name": "the phonons' Boltzmann equation with three-phonon, four-phonon and isotope scattering, and wave-like tunnelling between branches, on forces from r²SCAN", "program": "The DFT code, phono3py 4.13 and FourPhonon 1.3, with our own scripts for the force constants", "known_error": "In our test of r²SCAN near 300 K on 7 crystals with such strongly damped phonons, it was typically a factor of 1.4 from the measured value, and mostly too low."}, "notes": ["The crystal is taken as perfectly ordered, and any mixing of its elements on one kind of site, as in a solid solution, would usually lower the conductivity, and greatly if their masses differ widely.", "The conductivity is a mean over directions, for the perfect lattice as it is at 0 K, whether or not that survives to this temperature.", "The force constants were fitted to the forces in 58 randomly displaced supercells, with Born charges found by perturbation theory with r²SCAN.", "The strongest bonds set the cubic forces' share, which says little of a loosely held atom.", "The carriers' medians are weighted by the heat that each mode carries, and that of the free path needn't be the product of the other two. These medians follow whichever modes still carry the heat, so more scattering can raise them.", "Branches are counted from the lowest at each wavevector.", "The phonons' mesh has 243 wavevectors, and a listed mode's share of the heat is that of all its equivalent wavevectors together. The modes nearest Γ also stand for the longer waves that the mesh misses, so their shares, and those of the lowest frequencies, depend on the mesh.", "Tunnelling between branches is in the conductivity, and is left out of the shares of the heat and of the medians.", "The grains' walls are taken to scatter every phonon. The values by axis within one grain have the bulk crystal's tunnelling.", "An element's sites are numbered in the order in which the structure lists them.", "Wavevectors q are in the reciprocal axes of the conventional cell.", "The remaining notes are on the crystal's structure and ground state.", "The gap in r²SCAN is typically 20 to 30% too narrow, by our tests."], "caution": "Some of these results are doubtful; see the notes after them.", "values": {"conductivity_W_per_m_K": 3.0, "conductivity_by_axis_W_per_m_K": {"a": 3.0, "b": 3.0, "c": 3.0}, "isotopically_pure_conductivity_W_per_m_K": 3.0, "conductivity_in_100_nm_grains_W_per_m_K": 2.3, "conductivity_by_axis_within_one_100_nm_grain_W_per_m_K": {"a": 2.4, "b": 2.4, "c": 2.2}, "frequency_below_which_heat_is_carried_in_100_nm_grains_cm-1": {"50%": 71, "90%": 274}, "percent_of_heat_by_the_lowest_three_branches_in_100_nm_grains": 47, "lattice_thermal_diffusivity_mm2_per_s": 1.0, "isochoric_heat_capacity_MJ_per_m3_K": 3.0, "heat_carriers": {"median_free_path_nm": 27, "median_speed_km_per_s": 3.2, "median_lifetime_ps": 7.6, "percent_of_heat_capacity_that_carries_half_the_heat": 0.41}, "frequency_below_which_heat_is_carried_cm-1": {"50%": 55, "90%": 234}, "percent_of_heat_by_frequency_cm-1": {"0 to 50": 36, "50 to 100": 37, "100 to 150": 10, "150 to 200": 5, "200 to 250": 4, "250 to 300": 2, "300 to 350": 1, "350 to 400": 2, "over 400": 4}, "percent_of_heat_by_branch": {"1": 23, "2": 23, "3": 10, "4": 3, "5": 12, "6": 1, "7 to 72": 28}, "modes_that_carry_the_most_heat": [{"branch": 1, "at": "q = (1/9, 0, 0)", "equivalent_wavevectors": 6, "frequency_cm-1": 28, "speed_km_per_s": 3.2, "lifetime_ps": 30, "percent_of_heat": 7.8}, {"branch": 2, "at": "q = (1/9, 0, 0)", "equivalent_wavevectors": 6, "frequency_cm-1": 28, "speed_km_per_s": 3.2, "lifetime_ps": 29, "percent_of_heat": 7.5}, {"branch": 5, "at": "q = (1/9, 0, 1/3)", "equivalent_wavevectors": 12, "frequency_cm-1": 71, "speed_km_per_s": 5.1, "lifetime_ps": 6.3, "percent_of_heat": 7.2}, {"branch": 1, "at": "q = (1/9, 0, 1/3)", "equivalent_wavevectors": 12, "frequency_cm-1": 39, "speed_km_per_s": 3.2, "lifetime_ps": 14, "percent_of_heat": 6.5}, {"branch": 3, "at": "q = (1/9, 0, 0)", "equivalent_wavevectors": 6, "frequency_cm-1": 53, "speed_km_per_s": 5.5, "lifetime_ps": 8.4, "percent_of_heat": 6.2}, {"branch": 2, "at": "q = (1/9, 0, 1/3)", "equivalent_wavevectors": 12, "frequency_cm-1": 44, "speed_km_per_s": 3.4, "lifetime_ps": 9.8, "percent_of_heat": 4.9}, {"branch": 5, "at": "q = (0, 0, 1/3)", "equivalent_wavevectors": 2, "frequency_cm-1": 56, "speed_km_per_s": 6.6, "lifetime_ps": 11, "percent_of_heat": 4.4}, {"branch": 2, "at": "q = (0, 0, 1/3)", "equivalent_wavevectors": 2, "frequency_cm-1": 27, "speed_km_per_s": 3.2, "lifetime_ps": 34, "percent_of_heat": 3.2}], "heat_capacity_weighted_anharmonic_linewidth_percent_of_frequency": 4.3, "cubic_forces_at_classical_thermal_displacements_percent_of_harmonic": 23, "four_phonon_percent_of_heat_carrying_phonons_scattering": 11, "tunnelling_percent_of_conductivity": 18}, "structure": {"cell": {"a": 5.08, "c": 13.707}, "sites": [["Ba", "2c", "1/3", "2/3", 0.25], ["Ga", "4e", 0, 0, 0.115], ["Ga", "4f", "1/3", "2/3", 0.5067], ["O", "2a", 0, 0, 0.25], ["O", "12i", 0.0076, 0.3557, 0.081]], "relaxed_in": "r²SCAN", "starting_structure": "a guess, made by putting other elements into another crystal's structure, and relaxing or resizing it with learned potentials"}, "ground_state": {"method": "r²SCAN", "program": "dft", "energy_above_hull_meV_per_atom": 0, "magnetic_order": "none"}, "notes_on_the_results": {"notes": ["The conductivity would be 11% higher without four-phonon scattering, and unchanged in the relaxation-time approximation.", "Our own correction for the longest sound waves, which phono3py's mesh samples poorly, gives 17% of the conductivity.", "Tunnelling isn't calculated again for the mean values without four-phonon scattering, with one isotope of each element and in grains, but is held at 0.54 W/(m K).", "By the fitted force constants, the lowest optical mode at Γ is 66 cm⁻¹, moving the atoms mostly perpendicular to c, with 74% of its kinetic energy on Ga (44% on Ga2 and 29% on Ga1) and 26% on O (26% on O2); and the lowest mode of the waves that double the cell, at A, is 39 cm⁻¹, moving the atoms mostly perpendicular to c, with 53% of its kinetic energy on Ga (28% on Ga2 and 25% on Ga1), 27% on Ba and 20% on O (18% on O2). Under 40 cm⁻¹ the fit can be off by tens of cm⁻¹, and can hide a weak instability.", "At 600 K its phonons are strongly damped. Heat then also shifts their frequencies, which is left out, and can change the value by a third or more.", "A separate calculation of its harmonic spectrum, by frozen waves, found no imaginary mode at its own wavevectors.", "The remaining notes are on the crystal's structure and ground state.", "Learned potentials relaxed some other structures of this formula and put them higher, and DFT didn't calculate them, so one may still be lower."]}, "run_times": {"this_property": ["Drawing of randomly displaced supercells: 2 s on 4 vCPUs (AMD EPYC).", "r²SCAN single point, 58 runs: from 8 s (96 atoms, 3 k-points) to 32 s (120 atoms, 2×2×2 k-mesh) on 16 vCPUs (AMD EPYC), summing to 13 min.", "r²SCAN single point, 4 runs (72 atoms, 3 k-points): 19 to 20 s each on 4 vCPUs (AMD EPYC), summing to 77 s.", "r²SCAN DFPT permittivity and Born charges with their ground state (24 atoms, 50 k-points, further k-points of its own for the field's response): 26 s on 16 vCPUs (AMD EPYC).", "phono3py and FourPhonon, phonon Boltzmann transport with three-phonon scattering and randomly sampled four-phonon processes, after a fit of force constants to given forces (24 atoms, 243 three-phonon q-points): 3.1 min on 16 vCPUs (AMD EPYC).", "Together these used 4.6 vCPU-hours."]}}